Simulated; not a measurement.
{"formula": "Y3Bi5O12", "space_group": "I-43m", "property": "spin–orbit splittings at the band edges", "method": {"name": "r²SCAN with spin–orbit coupling", "program": "dft", "known_error": "In our tests on 11 semiconductors with no atom heavier than tellurium, r²SCAN's split-off energies were typically 5% under the measured ones (in Carrier and Wei, arXiv:cond-mat/0403409), while its gaps are usually too narrow, and its spin splittings have had only one test against measurement (Sakano et al., arXiv:1205.3005)."}, "notes": ["The bands, and so the gap, were made self-consistent with spin–orbit coupling, with no atom moved.", "The remaining notes are on the crystal's structure and ground state.", "With spin–orbit coupling a gap in r²SCAN is usually too narrow, so it needn't be nearer the real one than the gap without."], "caution": "The crystal's structure or ground state is in some doubt; see the notes after the results.", "structure": {"cell": {"a": 10.988}, "sites": [["Y", "12d", 0.25, 0.5, 0], ["Bi", "8c", 0.2387, 0.2387, 0.2387], ["Bi", "12e", 0.282, 0, 0], ["O", "24g", 0.1052, 0.1052, 0.3976], ["O", "24g", 0.1379, 0.1379, 0.6541]], "relaxed_in": "r²SCAN", "starting_structure": "a guess, made by putting other elements into another crystal's structure, and relaxing or resizing it with learned potentials"}, "values": {"r²SCAN_gap_without_the_coupling_eV": 3.25, "r²SCAN_gap_with_the_coupling_eV": 3.12, "valence_top_at": "Γ", "conduction_bottom_at": "Γ", "valence_spin_splitting_meV": 0, "conduction_spin_splitting_meV": 0, "conduction_spin_splitting_coefficient_α_eV_Å": "under 0.05"}, "ground_state": {"method": "r²SCAN", "program": "dft", "energy_above_hull_meV_per_atom": 0, "magnetic_order": "none"}, "notes_on_the_results": {"notes": ["Without the coupling, the valence edge at Γ is a threefold level. With it, the second pair of levels there lies under 1 meV lower than the first, and the third 20 meV lower. The closest fit to one threefold level has a split-off energy of 20 meV. That doesn't count as a value, since without the coupling another level lies only 101 meV beyond it, and may be among those pairs.", "Without the coupling, the conduction edge isn't a threefold level that lies clear of the other bands, so it gets no split-off energy.", "Spins at the valence edge: the band's two branches lie within 1 meV of each other. At Γ the level is fourfold, or nearly, so no one linear coefficient describes it.", "Spins at the conduction edge: the band's two branches lie within 1 meV of each other. Near Γ they have no splitting that is linear in k, or one with a coefficient under 0.05 eV Å.", "The remaining notes are on the crystal's structure and ground state.", "The ground state's band edges weren't searched for again with spin–orbit coupling, so its gap with that may be too wide.", "Without spin–orbit coupling, a wide gap in r²SCAN of an oxide of Bi is typically within about 10% of the measured edge of absorption."]}, "run_times": {"this_property": ["r²SCAN+SOC single point with band energies (40 atoms, 3×3×3 k-mesh, with a search for the band edges over many further k-points): 2.4 min on 16 vCPUs (AMD EPYC)."]}}